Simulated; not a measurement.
{"formula": "V3Mo2Au", "space_group": "P4/mmm", "property": "magnetic ground state among collinear orders", "method": {"name": "r²SCAN", "program": "dft", "known_error": "On metals of V to Ni other than oxides and halides in our tests, it told rightly whether a magnet has a net moment or is an antiferromagnet in 82 of 96, made strong magnets' net moments 14% too large on average, and gave moments to 13 of 22 that have no magnetic order. Its competing phases and elements may have used any of our builds. Put on one zero, their energies agreed within 0.13 meV per atom in nine of ten, but about one magnetic run in fifty ended in another state."}, "notes": ["The moments are spins alone, and a site's is that within a sphere whose radius is about 0.4 of its atom's shortest bond.", "A label such as V2 counts that element's sites, in the structure's order.", "The values with spin–orbit coupling rest on a further run, with no atom moved and the spins started along c. All the others leave it out.", "Plain r²SCAN's moments in the antiferromagnetic metals that we tested were about right where the measured ones are large, but 1 to 2 μB too high where those are about 2 μB or less. Plain r²SCAN also gives moments, small or large, to many metals that have no magnetic order."], "caution": "Some of these results are doubtful; see the notes after them.", "values": {"magnetic_order": "antiferromagnetic", "kind_of_order_is_decided_in_this_method": true, "net_moment_μB_per_formula_unit": 0.0, "site_moments_μB": {"V2": [1.18, -1.18], "Mo": [0.3, -0.3], "Au": [0.09, -0.09]}, "with_spin_orbit": {"sizes_of_spin_moments_μB": {"V": {"from": 0.0, "to": 1.15}, "Mo": 0.29}}, "without_it_on_the_same_k_points": {"sizes_of_spin_moments_μB": {"V": {"from": 0.0, "to": 1.17}, "Mo": 0.3}}, "list_of_orders": [{"order": "the ground state's order (spins opposed in none of the V2–V2 pairs at 3.11 Å, none at 3.36 Å, none at 4.40 Å and all at 5.81 Å)", "energy_meV_per_magnetic_atom": -31}, {"order": "parallel spins", "energy_meV_per_magnetic_atom": 0}, {"order": "spins opposed in all of the V2–V2 pairs at 3.11 Å, none at 3.36 Å, none at 4.40 Å and none at 5.81 Å", "energy_meV_per_magnetic_atom": 10.0}, {"order": "spins opposed in none of the V2–V2 pairs at 3.11 Å, all at 3.36 Å, none at 4.40 Å and none at 5.81 Å (0.9 μB on V)", "energy_meV_per_magnetic_atom": 35}]}, "structure": {"cell": {"a": 3.112, "c": 9.202}, "sites": [["V", "1a", 0, 0, 0], ["V", "2g", 0, 0, 0.3162], ["Mo", "2h", 0.5, 0.5, 0.1656], ["Au", "1d", 0.5, 0.5, 0.5]], "relaxed_in": "r²SCAN", "starting_structure": "a calculated one from the Alexandria database"}, "ground_state": {"method": "r²SCAN", "program": "dft", "energy_above_hull_meV_per_atom": 47}, "notes_on_the_results": {"notes": ["By their coarse meshes of k-points, the list's energies can be several meV off.", "Spins are parallel out to 5.55 Å, and opposed in all of the V2–V2 pairs at 5.82 Å and in none at 6.22 Å. The spins form (001) layers 3.4 to 5.8 Å apart, two up and two down.", "This is the lowest state found from 15 collinear starts. The list's distances and energies, per magnetic atom, are from rougher runs with fewer k-points, on the structure relaxed from parallel spins. With the two compared states relaxed and with the full k-points, this state lies 32 meV per magnetic atom below parallel spins. The list leaves out further states, from +41 up. The atoms that count as magnetic here are 2/3 of the V."]}}